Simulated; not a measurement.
{"formula": "HgCdTe2", "space_group": "P-4m2", "property": "point defect", "of": {"defect": "Te on Hg's site"}, "method": {"name": "r²SCAN+rVV10 supercell at one k-point, searched from several starting structures in PBEsol, corrected for its size, and set against HSE06's band edges", "program": "VASP 6.6.1, with our DFT code for the band edges and the permittivity, and pydefect 0.10.1 for the correction", "known_error": "This sort of defect wasn't checked systematically, but donors' levels deeper than 0.1 eV were 0.4 eV from measured ones on average, and anion vacancies' 0.6 eV; formation energies were 0.5 eV off for Schottky and Frenkel pairs, nearly all in halides, and a like calculation of neutral oxygen vacancies was 0.8 eV off."}, "notes": ["The remaining notes are on the crystal's structure and ground state.", "The ground state's two gaps alone don't show whether spin–orbit coupling has inverted the bands.", "With spin–orbit coupling a gap in r²SCAN+rVV10 is usually too narrow, unless the bands are inverted, so it needn't be nearer the real one than the gap without."], "caution": "Some of these results are doubtful; see the notes after them.", "values": {"host_band_gap_eV": 0.72, "stable_charges": [2, 1, 0], "further_charges_may_be_stable": true, "transition_levels": [{"charges": "+2/+1", "above_valence_band_eV": 0.1, "below_conduction_band_eV": 0.62}, {"charges": "+1/0", "above_valence_band_eV": 0.29, "below_conduction_band_eV": 0.42}], "formation_energy_with_fermi_level_at_valence_band_top_eV": {"+2": 0.99, "+1": 1.09, "0": 1.39}, "formation_energy_with_fermi_level_in_mid_gap_eV": 1.39, "growth_for_these_energies": {"favours_the_defect": "most", "chemical_potentials_from_elements_at_0_K_eV": {"Te": 0.0, "Hg": -0.32}, "in_equilibrium_with": ["the phases into which the crystal would decompose, in its place", "elemental Te", "solid CdTe from the Materials Project"]}, "opposite_growth": {"chemical_potentials_from_elements_at_0_K_eV": {"Te": -0.32, "Hg": 0.0}, "in_equilibrium_with": ["the phases into which the crystal would decompose, in its place", "elemental Hg", "solid CdTe from the Materials Project"], "adds_to_formation_energy_eV": 0.64}, "unpaired_electrons": {"+2": 0, "+1": 1, "0": 0}, "capture_of_a_carrier": {"charge_before": 1, "captures": "electron", "zero_phonon_line_eV": 0.42, "relaxation_energy_eV": 0.41, "mean_phonon_energy_meV": 12, "huang_rhys_factor": 33.5, "classical_barrier_to_nonradiative_capture_eV": 0.0, "emission_peak_if_radiative_eV": null, "emission_width_at_300_K_eV": null}}, "structure": {"cell": {"a": 4.615, "c": 6.511}, "sites": [["Hg", "1a", 0, 0, 0], ["Cd", "1c", 0.5, 0.5, 0.5], ["Te", "2g", 0, 0.5, 0.2511]], "relaxed_in": "r²SCAN+rVV10", "starting_structure": "an ordered model of a disordered alloy, made by putting other elements into a structure from the Materials Project or the Crystallography Open Database and relaxing it with the learned potential PET-OMat"}, "ground_state": {"method": "r²SCAN+rVV10", "program": "our DFT code", "energy_above_hull_meV_per_atom": 5, "magnetic_order": "none"}, "notes_on_the_results": {"notes": ["Charges from +4 to 0 were calculated, in a supercell of 48 atoms whose images lie 12.2 Å apart. There, at one mean-value k-point, away from Γ, VASP relaxed 15 defect structures with PBEsol, and then, with r²SCAN+rVV10, the best at each charge that the defect held. A relaxation stops, often at its first step in the second functional, once it is predicted to gain under 4 meV more in the first or 8 meV in the second, and that gain is counted. One that runs out of steps may have up to 50 meV left. The size correction (after Kumagai and Oba) uses a static permittivity of 15.3 to 17.5 by axis. Across a direct gap of only 0.34 eV that permittivity may be too large, and so the correction too small.", "Aligned by the mean electrostatic potential, HSE06's valence-band top lies 0.21 eV below r²SCAN+rVV10's, and its conduction-band bottom 0.22 eV above r²SCAN+rVV10's, whose gap is 0.29 eV with the supercell's settings. These values leave out spin–orbit coupling, which narrows the ground state's gap by 0.24 eV. Unless it is said below, a deep level stays put while those edges move, so its depth changes by that edge's shift.", "At a charge of +2, it has 4 Te at 2.94 to 2.98 Å, where Hg had 4 Te at 2.83 Å. At a charge of +1, with one unpaired electron and 81% of the atoms' spin on two Te, it has 4 Te at 2.91 to 3.38 Å, where Hg had 4 Te at 2.83 Å, and lies 0.6 Å off the site. At a charge of 0, it has 3 Te at 2.91 to 2.94 Å, where Hg had 4 Te at 2.83 Å, and lies 1.1 Å off the site.", "These energies put the crystal 5 meV per atom above its competing phases of other formulas, which is within the functional's error, so it is taken as level with them, which narrows the chemical potentials' range or fixes them.", "At a charge of +1 the defect can capture an electron from the conduction-band bottom, which frees 0.42 eV. The atoms then move, by 8.4 amu^½ Å in mass-weighted distance, and give 0.41 eV to phonons, so the emission peaks at 0.02 eV. Of that relaxation, 0.06 eV is the correction for the cell's size, mostly for the ions' polarisation beyond it. The motion and its forces are only those within the cell. By the forces that set off that motion, the phonons' mean energy is 12 meV, and so the Huang–Rhys factor is 34. That makes the band 0.17 eV wide at half its height in the cold, and 0.35 eV at 300 K. The two states' parabolas cross 0.00 eV up, which is the classical barrier to capture without light. Any error in HSE06's gap passes into these energies. Stiff modes rule the phonons' mean energy, so the Huang–Rhys factor is a lower bound. By these energies so much of what the capture frees goes to phonons that it would hardly give light, so its peak and width are only for information. In our tests in GaN, this method's emission peaks were 0.15 to 0.9 eV too low.", "No run was made at a negative charge, since the search stops where PBEsol shows no level of the defect's own for more electrons, so such a state isn't ruled out. That near the valence-band top, and at so high a charge, (+2/+1) may not lie in the gap at all, given the error of the correction for the cell's size. Not every starting structure settled in the search for a distortion that traps an electron at a charge of +2, so a lower state at a charge of +1 may have been missed.", "These further numbers aren't settled. At a charge of +1 the search for a trapped electron found one that is bound by 0.42 eV, but its level reached the gap's other edge, where this method can't follow it. The distortion that traps the electron costs 0.25 eV, so that its light would peak at 0.05 eV.", "The level (+2/+1) lies inside r²SCAN's own valence band, and would leave the gap if it moved with that edge to HSE06's. The charge +1 is stable by only 0.10 eV, which is within this method's error, so it may not be stable at all. Places off the site weren't searched at a charge of +4, and so small an ion may lie lower at one. Only the nearest neighbours are listed, so longer bonds may be left out.", "Another form of this crystal is 1 meV per atom lower, so this one may be unstable to a distortion that this supercell can't hold.", "The remaining notes are on the crystal's structure and ground state.", "In r²SCAN+rVV10, a gap as narrow as this crystal's is often half the real one, or less."]}, "run_times": {"this_property": ["Our DFT code, r²SCAN single point, 2 runs (4 atoms): 6 s (64 k-points) and 9 s (256 k-points) on 4 vCPUs (AMD EPYC).", "Our DFT code, r²SCAN single point with band energies, 4 runs (4 atoms): from 7 s (150 k-points, bands at 3 k-points) to 12 s (150 k-points, bands at 90 k-points) on 4 vCPUs (AMD EPYC), summing to 34 s.", "Our DFT code, HSE06 single point (4 atoms, 108 k-points): 16 s on 16 vCPUs (AMD EPYC).", "Our DFT code, r²SCAN DFPT Γ-point phonons, permittivity and Born charges with their ground state (4 atoms, 256 k-points, 1,372-point k-mesh for the density and further k-points of its own for the field's response): 25 s on 16 vCPUs (AMD EPYC).", "pydefect, finite-size charge corrections, 21 runs: 2 to 4 s each on 4 vCPUs, summing to 52 s.", "Its runs, timed or not, include those on the perfect crystal, and any on an element, but not those behind its hull of competing phases."]}}